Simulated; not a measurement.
{"formula": "Sr4LaO(BO3)3", "space_group": "Cm", "property": "piezoelectric response", "method": {"name": "r²SCAN, from the Berry phases and stresses of strained cells, the Born charges and the vibrations at Γ, at 0 K", "program": "dft", "known_error": "In our tests of r²SCAN on three crystals like wurtzite, d₃₃ was 2 to 20% from the measured one, and a soft crystal's coefficients, or those whose electrons' and atoms' parts largely cancel, can be much further off."}, "notes": ["The coefficients are the independent ones of one domain, in Voigt's notation, with x along a and y in the plane of a and b. e is for a held strain, and d for a free crystal. Both change sign in the inverted crystal.", "The remaining notes are on the crystal's structure and ground state.", "The gap in r²SCAN is typically 20 to 30% too narrow, by our tests."], "structure": {"cell": {"a": 8.447, "b": 16.645, "c": 3.819, "beta": 101.97}, "sites": [["Sr", "4b", 0, 0.1126, 0], ["Sr", "4b", 0.117, 0.3171, 0.3282], ["La", "2a", 0.3605, 0, 0.6739], ["B", "2a", 0.7344, 0, 0.3733], ["B", "4b", 0.3092, 0.1928, 0.7549], ["O", "2a", 0.1956, 0, 0.0952], ["O", "2a", 0.5665, 0, 0.2866], ["O", "4b", 0.1587, 0.1699, 0.5666], ["O", "4b", 0.3182, 0.4281, 0.417], ["O", "4b", 0.3275, 0.264, 0.9432], ["O", "4b", 0.4427, 0.1442, 0.7507]], "relaxed_in": "r²SCAN", "starting_structure": "a calculated one from the Open Quantum Materials Database"}, "values": {"largest_longitudinal_e_C_per_m2": 0.6, "largest_longitudinal_d_pC_per_N": 7.3, "largest_shear_d_pC_per_N": 14.0, "size_of_hydrostatic_d_pC_per_N": 2.0, "largest_longitudinal_g_mV_m_per_N": 72.0, "largest_thickness_coupling_k2_percent": 2.6, "largest_shear_thickness_coupling_k2_percent": 4.8, "largest_clamped_film_e31f_C_per_m2": 0.55, "largest_harvesting_figure_GPa": 3.2, "e_C_per_m2": {"e11": 0.04, "e12": 0.31, "e13": -0.17, "e15": 0.24, "e24": 0.27, "e26": 0.42, "e31": 0.21, "e32": 0.39, "e33": -0.13, "e35": -0.14}, "d_pC_per_N": {"d11": 0.3, "d12": 3.6, "d13": -3.3, "d15": 6.8, "d24": 11.0, "d26": 8.7, "d31": 1.6, "d32": 3.7, "d33": -3.4, "d35": -3.5}, "elastic_constants_GPa": {"C11": 142, "C12": 66.1, "C13": 75.2, "C22": 136, "C23": 64.6, "C33": 138, "C44": 20.3, "C55": 36.3, "C66": 42.0, "C15": 1.7, "C25": 1.4, "C35": 4.6, "C46": 4.8}}, "ground_state": {"method": "r²SCAN", "program": "dft", "energy_above_hull_meV_per_atom": 9, "magnetic_order": "none"}, "notes_on_the_results": {"notes": ["The longitudinal e is largest in size along (x, y, z) = (0.52, 0.79, 0.32), at +0.60 C/m². Of that, −0.21 comes from the electrons with the atoms held, and +0.81 from the atoms' shifts.", "A plate's most nearly longitudinal thickness vibration has a coupling k² of up to 2.6%, with the plate's normal along (x, y, z) = (0.51, 0.79, 0.34). Along it, the static permittivity with the cell held is 10.8, and the stiffness against stretching is 143 GPa. A shear thickness vibration's k² is up to 4.8%, with the normal along b. Its motion is along (x, y, z) = (0.97, 0.00, 0.24), with an e of 0.47 C/m² in size and a stiffness at zero field of 43.0 GPa. The static permittivity along that normal is 11.5.", "In a film that its substrate holds in the plane, the transverse coefficient e₃₁,f, which is the charge on its faces for a stretch in the plane, is up to 0.55 C/m² in size, with the film's normal along (x, y, z) = (0.37, 0.00, 0.93). With that normal, e₃₁,f is +0.55 C/m² for a stretch along (x, y, z) = (0.00, 1.00, 0.00), against +0.26 for one across that. Of the +0.55, −0.27 comes from the electrons with the atoms held, and +0.82 from the atoms' shifts. The harvesting figure e₃₁,f²/ε is up to 3.2 GPa, with the normal along (x, y, z) = (0.39, 0.00, 0.92), where the film's relative permittivity is 10.7.", "In size, the largest longitudinal d is 7.3 pC/N, along (x, y, z) = (0.46, 0.81, 0.36). The largest voltage coefficient g of a plate with electrodes on its faces, which is d over the free crystal's permittivity, both along its normal, is 72.0 mV m/N, along (x, y, z) = (0.52, 0.78, 0.35). The largest shear coefficient of any cut is 14.0 pC/N in size, with the field along b, and the shear in a plane that contains the field. The hydrostatic coefficient, which is the polarisation that an equal pressure on all sides gives, is 2.0 pC/N in size."]}, "run_times": {"this_property": ["r²SCAN DFPT Γ-point phonons, permittivity and Born charges with their ground state (18 atoms, 45 k-points, further k-points of its own for the field's response): 31 s on 16 vCPUs (AMD EPYC).", "r²SCAN single point with Berry-phase polarisation, 9 runs (18 atoms, 63 k-points): 14 to 42 s each on 4 vCPUs, summing to 4.3 min.", "Together these used 25 vCPU-minutes."]}}